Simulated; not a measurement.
{"formula": "SrAl2Se4", "space_group": "Cccm", "property": "Bader charges", "method": {"name": "r²SCAN+rVV10, with Bader's analysis of the density", "program": "our DFT code", "known_error": "In our tests on over 100 crystals, our DFT code's and VASP's mean charges of an element differed by 0.01 e in the median, and by about 0.3 e at most, in perchlorates, where our DFT code's match a calculation with all the electrons."}, "notes": ["A Bader charge is not an oxidation state: in a salt it's usually smaller, and in an alloy it also counts how the atoms share the space.", "Our own script averages the atoms' charges, and gives any maximum of the density on a bond between two like atoms of a non-metal or metalloid to those atoms.", "The remaining notes are on the crystal's structure and ground state.", "The gap in r²SCAN+rVV10 is typically 20 to 30% too narrow, by our tests."], "values": {"mean_charges_e": {"Sr": 1.57, "Al": 2.23, "Se": -1.51}, "mean_basin_volumes_Å3": {"Sr": 20.2, "Al": 6.0, "Se": 37.8}}, "structure": {"cell": {"a": 6.202, "b": 10.926, "c": 10.961}, "sites": [["Sr", "4a", 0, 0, 0.25], ["Al", "8l", 0.001, 0.2591, 0], ["Se", "8k", 0.25, 0.25, 0.1671], ["Se", "8l", 0.2365, 0.9167, 0]], "relaxed_in": "r²SCAN+rVV10", "starting_structure": "a calculated one from the Materials Project"}, "ground_state": {"method": "r²SCAN+rVV10", "program": "our DFT code", "energy_above_hull_meV_per_atom": 0, "magnetic_order": "none"}, "run_times": {"this_property": ["Our DFT code, r²SCAN+rVV10 single point with Bader charges (14 atoms, 108 k-points): 20 s on 4 vCPUs (AMD EPYC)."]}}